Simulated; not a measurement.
{"formula": "Cs2NaVO4", "space_group": "P2_1/m", "property": "phonon spectrum", "method": {"name": "harmonic phonons by finite displacements in r²SCAN", "program": "The DFT code for the forces and phonopy 4.13 for the interpolation, with our own scripts for the force constants and sums", "known_error": "In our tests of r²SCAN on insulators without moments, the highest optical frequency at Γ, without any longitudinal shift, was typically 1.3% from the measured one (91 crystals) and the entropy at 298 K 1.2% (62), with nine in ten within about 6 and 4%, but one soft polar mode was 30% too low."}, "notes": ["The force constants are from frozen waves at 8 distinct wavevectors, on a superlattice that is at least 12 Å across.", "The LO–TO splitting is from Born charges and ε∞ found by perturbation theory with r²SCAN.", "The optical frequencies at Γ are without the shift of the longitudinal modes.", "The sums over the modes are given whether or not the crystal survives to each temperature, and leave out anharmonicity and thermal expansion.", "An instability between the calculated wavevectors could be missed, as could a weak one to a uniform strain.", "The Debye temperature is that of a Debye spectrum with the same mean frequency, and can lie far from the usual one, which rests on the sound waves.", "The dispersion's lines are in the reciprocal axes of the conventional cell, and run from Γ up to the wave that doubles the primitive cell. A point with * is interpolated, which is least sure for the lowest branches, and can make a real mode imaginary. At ζ = 0 the longitudinal modes have their shift for that direction.", "Wavevectors q are in the reciprocal axes of the conventional cell.", "The remaining notes are on the crystal's structure and ground state.", "In a chromate or an alkali metal's vanadate, the gap in r²SCAN can be too wide, as four were by 15 to 23% in our tests."], "structure": {"cell": {"a": 6.054, "b": 6.164, "c": 8.32, "beta": 92.99}, "sites": [["Cs", "2e", 0.1545, 0.25, 0.1829], ["Cs", "2e", 0.6996, 0.25, 0.4883], ["Na", "2e", 0.6291, 0.25, 0.9743], ["V", "2e", 0.2063, 0.25, 0.7594], ["O", "2e", 0.1987, 0.25, 0.5538], ["O", "2e", 0.9403, 0.25, 0.8229], ["O", "4f", 0.3462, 0.0251, 0.8328]], "relaxed_in": "r²SCAN", "starting_structure": "a measured one from the Crystallography Open Database"}, "values": {"has_imaginary_modes": false, "highest_frequency_cm-1": 876, "optical_frequencies_at_gamma_cm-1": [41, 46, 51, 59, 61, 68, 71, 79, 79, 88, 90, 96, 105, 105, 113, 116, 127, 143, 155, 156, 158, 193, 201, 212, 219, 220, 227, 313, 318, 335, 340, 350, 365, 368, 375, 383, 393, 787, 804, 810, 812, 816, 834, 837, 847], "highest_longitudinal_frequency_at_gamma_cm-1": 876, "frequencies_at_zone_boundary_cm-1": {"q = (0, 1/2, 0)": [29, 29, 47, 47, 58, 58, 64, 64, 68, 68, 77, 77, 90, 90, 109, 109, 127, 127, 145, 145, 152, 152, 163, 163, 199, 199, 216, 216, 223, 223, 324, 324, 335, 335, 367, 367, 367, 367, 383, 383, 798, 798, 817, 817, 836, 836, 852, 852], "q = (1/2, 0, 0)": [31, 31, 43, 47, 49, 52, 62, 70, 70, 74, 77, 82, 90, 107, 108, 111, 111, 112, 124, 128, 146, 147, 148, 173, 196, 201, 210, 216, 221, 239, 315, 321, 341, 341, 356, 362, 371, 373, 386, 391, 787, 812, 813, 816, 826, 837, 838, 871], "q = (1/2, 0, 1/2)": [32, 39, 42, 46, 52, 54, 56, 57, 64, 75, 85, 88, 96, 103, 106, 107, 114, 116, 122, 127, 150, 154, 155, 179, 195, 201, 210, 217, 220, 227, 315, 320, 336, 352, 352, 364, 365, 366, 384, 392, 787, 808, 812, 813, 837, 837, 847, 867], "q = (0, 0, 1/2)": [34, 36, 37, 43, 52, 54, 58, 61, 64, 67, 71, 75, 92, 98, 98, 107, 107, 108, 120, 130, 147, 150, 158, 171, 194, 202, 212, 218, 220, 249, 314, 317, 332, 342, 354, 361, 362, 383, 384, 392, 787, 808, 810, 811, 836, 838, 845, 875], "q = (0, 1/2, 1/2)": [41, 41, 52, 52, 55, 55, 59, 59, 67, 67, 80, 80, 93, 93, 108, 108, 126, 126, 146, 146, 156, 156, 165, 165, 198, 198, 213, 213, 222, 222, 326, 326, 333, 333, 360, 360, 370, 370, 384, 384, 798, 798, 808, 808, 836, 836, 861, 861], "q = (1/2, 1/2, 1/2)": [43, 43, 57, 57, 59, 59, 62, 62, 70, 70, 90, 90, 108, 108, 113, 113, 125, 125, 129, 129, 155, 155, 161, 161, 195, 195, 214, 214, 223, 223, 333, 333, 337, 337, 357, 357, 372, 372, 384, 384, 807, 807, 816, 816, 836, 836, 843, 843], "q = (1/2, 1/2, 0)": [43, 43, 58, 58, 60, 60, 64, 64, 71, 71, 81, 81, 101, 101, 111, 111, 120, 120, 132, 132, 156, 156, 166, 166, 195, 195, 211, 211, 224, 224, 324, 324, 343, 343, 357, 357, 382, 382, 386, 386, 802, 802, 807, 807, 836, 836, 848, 848]}, "dispersion_cm-1": {"(ζ, 0, 0)": {"ζ = 0": [0, 0, 0, 41, 46, 51, 61, 64, 68, 71, 79, 80, 90, 96, 100, 105, 113, 115, 116, 127, 143, 156, 156, 158, 193, 201, 212, 219, 224, 261, 313, 318, 335, 340, 350, 365, 368, 375, 383, 398, 787, 804, 811, 814, 834, 837, 847, 869], "ζ = 1/4*": [17, 30, 41, 45, 47, 56, 58, 66, 69, 70, 77, 80, 90, 105, 105, 110, 112, 116, 117, 125, 143, 148, 153, 166, 194, 201, 211, 217, 224, 251, 314, 320, 338, 342, 353, 364, 370, 372, 385, 394, 787, 808, 811, 818, 830, 837, 840, 871], "ζ = 1/2": [31, 31, 43, 47, 49, 52, 62, 70, 70, 74, 77, 82, 90, 107, 108, 111, 111, 112, 124, 128, 146, 147, 148, 173, 196, 201, 210, 216, 221, 239, 315, 321, 341, 341, 356, 362, 371, 373, 386, 391, 787, 812, 813, 816, 826, 837, 838, 871]}, "(0, ζ, 0)": {"ζ = 0": [0, 0, 0, 41, 46, 51, 59, 61, 68, 71, 79, 79, 88, 96, 104, 105, 105, 113, 117, 143, 144, 155, 156, 158, 201, 212, 219, 220, 222, 227, 314, 318, 335, 340, 353, 365, 368, 375, 383, 393, 804, 811, 812, 816, 834, 837, 847, 854], "ζ = 1/4*": [16, 28, 37, 49, 53, 54, 58, 59, 69, 71, 76, 80, 88, 94, 106, 113, 115, 124, 126, 139, 147, 154, 158, 162, 201, 206, 215, 221, 223, 224, 319, 321, 335, 338, 359, 366, 368, 372, 382, 388, 801, 803, 812, 830, 831, 837, 837, 859], "ζ = 1/2": [29, 29, 47, 47, 58, 58, 64, 64, 68, 68, 77, 77, 90, 90, 109, 109, 127, 127, 145, 145, 152, 152, 163, 163, 199, 199, 216, 216, 223, 223, 324, 324, 335, 335, 367, 367, 367, 367, 383, 383, 798, 798, 817, 817, 836, 836, 852, 852]}, "(0, 0, ζ)": {"ζ = 0": [0, 0, 0, 41, 46, 51, 59, 61, 68, 71, 79, 79, 89, 90, 96, 105, 113, 116, 127, 127, 143, 156, 158, 159, 193, 201, 212, 219, 220, 256, 313, 318, 335, 340, 350, 365, 368, 383, 383, 394, 787, 804, 811, 813, 834, 837, 847, 876], "ζ = 1/4*": [19, 21, 37, 43, 45, 52, 58, 59, 66, 70, 75, 77, 92, 94, 97, 106, 110, 117, 119, 128, 146, 154, 158, 165, 194, 202, 212, 219, 220, 253, 314, 318, 333, 341, 352, 363, 365, 383, 384, 393, 787, 806, 811, 812, 835, 837, 846, 876], "ζ = 1/2": [34, 36, 37, 43, 52, 54, 58, 61, 64, 67, 71, 75, 92, 98, 98, 107, 107, 108, 120, 130, 147, 150, 158, 171, 194, 202, 212, 218, 220, 249, 314, 317, 332, 342, 354, 361, 362, 383, 384, 392, 787, 808, 810, 811, 836, 838, 845, 875]}}, "density_of_states": {"bin_width_cm-1": 50, "percent_of_modes": [7, 20, 16, 9, 10, 0, 8, 13, 0, 0, 0, 0, 0, 0, 0, 2, 13, 2]}, "mean_frequency_cm-1": 285, "mean_frequency_by_element_cm-1": {"Cs": 65, "Na": 200, "V": 415, "O": 383}, "debye_temperature_of_the_mean_frequency_K": 546, "widest_gap_cm-1": 389, "branch_groups": [{"branches": 24, "range_cm-1": [0, 179], "kinetic_energy_percent": {"Cs": 50, "O": 36, "V": 10}}, {"branches": 6, "range_cm-1": [193, 267], "kinetic_energy_percent": {"Na": 82, "O": 13}}, {"branches": 10, "range_cm-1": [313, 398], "kinetic_energy_percent": {"O": 87, "V": 12}}, {"branches": 8, "range_cm-1": [787, 876], "kinetic_energy_percent": {"O": 74, "V": 26}}], "zero_point_energy_meV_per_atom": 53.0, "vibrational_free_energy_meV_per_atom": {"50 K": 52, "100 K": 48, "200 K": 29, "298 K": 2, "600 K": -119, "1000 K": -337}, "vibrational_entropy_J_per_K_mol_atoms": {"50 K": 4.9, "100 K": 11.9, "200 K": 22.7, "298 K": 30.4, "600 K": 45.9, "1000 K": 58.1}, "isochoric_heat_capacity_J_per_K_mol_atoms": {"50 K": 7.5, "100 K": 12.9, "200 K": 18.0, "298 K": 20.4, "600 K": 23.4, "1000 K": 24.3}, "isochoric_specific_heat_at_298_K_J_per_g_K": 0.405, "mean_on_site_force_constant_N_per_m": {"Cs": 39, "Na": 57, "V": 809, "O": 209}, "rms_displacement_along_one_axis_at_298_K_Å": {"Cs": 0.138, "Na": 0.122, "V": 0.099, "O": 0.138}, "rms_displacement_along_one_axis_at_0_K_Å": {"Cs": 0.047, "Na": 0.065, "V": 0.042, "O": 0.07}, "rms_displacement_by_axis_at_298_K_Å": {"Cs": {"a": 0.146, "b": 0.138, "c": 0.128}, "Na": {"a": 0.119, "b": 0.125, "c": 0.123}, "V": {"a": 0.106, "b": 0.098, "c": 0.091}, "O": {"a": 0.146, "b": 0.139, "c": 0.131}}}, "ground_state": {"method": "r²SCAN", "program": "dft", "energy_above_hull_meV_per_atom": 0, "magnetic_order": "none"}, "notes_on_the_results": {"notes": ["The zone's boundary is listed only where a wave doubles the cell. The softest mode there has 75% of its kinetic energy on Cs and 13% on O, and moves the atoms mostly along a. Cs moves furthest."]}, "run_times": {"this_property": ["r²SCAN single point, 33 runs (16 atoms, 32 k-points): 15 to 22 s each on 4 vCPUs (AMD EPYC), summing to 10 min.", "r²SCAN single point, 96 runs (32 atoms, 16 k-points): 8 to 18 s each on 16 vCPUs (AMD EPYC), summing to 22 min.", "r²SCAN DFPT permittivity and Born charges with their ground state (16 atoms, 36 k-points, further k-points of its own for the field's response): 17 s on 16 vCPUs (AMD EPYC).", "phonopy, phonon spectrum and thermal properties from given force constants (16 atoms): 4 s on 4 vCPUs (AMD EPYC).", "phonopy, phonon density of states from given force constants (16 atoms): 3 s on 4 vCPUs (AMD EPYC).", "phonopy, phonon dispersion from given force constants (16 atoms): 2 s on 4 vCPUs (AMD EPYC).", "Together these used 6.7 vCPU-hours."]}}